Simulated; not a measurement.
{"series": "added Cl (1/2 for each (1×1) cell), on bare (100) faces of the class: group IV", "what_changes": "the material, and with it the slab's cell and thickness", "about": "These values are gathered from the members' own records, and the series may have further members that aren't given here. A pair of members is compared in the methods that have both. The methods disagree on it if two put it in opposite orders, each by more than any stated margin, and it's otherwise too close to tell if one is within that margin. Signs are counted likewise. A percentage is null where the mean size is within the margin. Agreement between methods doesn't show that they're right.", "quantities": [{"quantity": "the mean energy of 1/2 Cl₂(g) → Cl(surface), in eV", "methods_and_checks": ["r²SCAN+rVV10, on the lowest structures that a search on learned potentials and DFT's relaxations found. A mean or a change counts from the starting surface. RPBE, rev-vdW-DF2 and HSE06 are single points on the r²SCAN+rVV10 structures and lattice, and of those only rev-vdW-DF2 has dispersion. The cell keeps the untreated lattice, so a modified layer can be strained. Energies have no zero-point, thermal or spin–orbit terms, and none is a barrier. Against measurements, r²SCAN+rVV10 overbound atoms on metals by a mean 12% of their bonds (28% for halogens), where RPBE erred by 5%, and its shifts of levels were off by 38%. Both missed our marks. No binding energy was checked on a semiconductor."], "members": [{"member": "bare Ge(100), with buckled dimers (p(2×2)), at 3.1 per nm²", "note": "The added atoms lie on the surface, and break none of its back bonds.", "r²SCAN+rVV10": -2.26, "RPBE": -1.8, "rev-vdW-DF2": -2.0, "HSE06": -2.08}, {"member": "bare Si(100), with buckled dimers (p(2×2)), at 3.4 per nm²", "note": "The added atoms lie on the surface, and break none of its back bonds.", "r²SCAN+rVV10": -2.84, "RPBE": -2.38, "rev-vdW-DF2": -2.61, "HSE06": -2.67}, {"member": "bare Si₀.₅Ge₀.₅(100), with buckled dimers (p(2×2)), at 3.3 per nm²", "note": "The added atoms lie on the surface, and break none of its back bonds.", "r²SCAN+rVV10": -2.62, "RPBE": -2.16, "rev-vdW-DF2": -2.38, "HSE06": -2.44}, {"member": "bare diamond(100), with symmetric dimers (2×1), at 7.9 per nm²", "note": "The added atoms lie on the surface, and break none of its back bonds.", "r²SCAN+rVV10": -2.17, "RPBE": -1.52, "rev-vdW-DF2": -2.03, "HSE06": -1.94}], "agreement": {"margin": 0.03, "all methods": {"on_each_member's_sign": {"agree": 4, "disagree": 0}, "on_each_pair's_order": {"agree": 5, "disagree": 0, "too_close_to_tell": 1}}, "RPBE against r²SCAN+rVV10": {"on_each_member's_sign": {"agree": 4, "disagree": 0}, "on_each_pair's_order": {"agree": 6, "disagree": 0}, "mean_difference": 0.507, "mean_absolute_difference_as_percent_of_the_mean_size": 20.5, "mean_absolute_difference_in_changes_between_members_as_percent_of_their_mean_size": 24.1}, "rev-vdW-DF2 against r²SCAN+rVV10": {"on_each_member's_sign": {"agree": 4, "disagree": 0}, "on_each_pair's_order": {"agree": 5, "disagree": 0, "too_close_to_tell": 1}, "mean_difference": 0.218, "mean_absolute_difference_as_percent_of_the_mean_size": 8.8, "mean_absolute_difference_in_changes_between_members_as_percent_of_their_mean_size": 15.6}, "HSE06 against r²SCAN+rVV10": {"on_each_member's_sign": {"agree": 4, "disagree": 0}, "on_each_pair's_order": {"agree": 6, "disagree": 0}, "mean_difference": 0.19, "mean_absolute_difference_as_percent_of_the_mean_size": 7.7, "mean_absolute_difference_in_changes_between_members_as_percent_of_their_mean_size": 7.6}}}, {"quantity": "the rise of the vacuum level over the slab's inside, in eV", "methods_and_checks": ["r²SCAN+rVV10, on the lowest structures that a search on learned potentials and DFT's relaxations found. A mean or a change counts from the starting surface. RPBE, rev-vdW-DF2 and HSE06 are single points on the r²SCAN+rVV10 structures and lattice, and of those only rev-vdW-DF2 has dispersion. The cell keeps the untreated lattice, so a modified layer can be strained. Energies have no zero-point, thermal or spin–orbit terms, and none is a barrier. Against measurements, r²SCAN+rVV10 overbound atoms on metals by a mean 12% of their bonds (28% for halogens), where RPBE erred by 5%, and its shifts of levels were off by 38%. Both missed our marks. No binding energy was checked on a semiconductor."], "members": [{"member": "bare Ge(100), with buckled dimers (p(2×2)), at 3.1 per nm²", "r²SCAN+rVV10": 0.88, "RPBE": 0.91, "rev-vdW-DF2": 0.9, "HSE06": 0.96}, {"member": "bare Si(100), with buckled dimers (p(2×2)), at 3.4 per nm²", "r²SCAN+rVV10": 0.42, "RPBE": 0.44, "rev-vdW-DF2": 0.45, "HSE06": 0.48}, {"member": "bare Si₀.₅Ge₀.₅(100), with buckled dimers (p(2×2)), at 3.3 per nm²", "r²SCAN+rVV10": 0.6, "RPBE": 0.64, "rev-vdW-DF2": 0.64, "HSE06": 0.67}, {"member": "bare diamond(100), with symmetric dimers (2×1), at 7.9 per nm²", "r²SCAN+rVV10": 0.18, "RPBE": 0.09, "rev-vdW-DF2": -0.01, "HSE06": 0.18}], "agreement": {"margin": 0.03, "all methods": {"on_each_member's_sign": {"agree": 3, "disagree": 0, "too_close_to_tell": 1}, "on_each_pair's_order": {"agree": 6, "disagree": 0}}, "RPBE against r²SCAN+rVV10": {"on_each_member's_sign": {"agree": 4, "disagree": 0}, "on_each_pair's_order": {"agree": 6, "disagree": 0}, "mean_difference": 0.0, "mean_absolute_difference_as_percent_of_the_mean_size": 8.7, "mean_absolute_difference_in_changes_between_members_as_percent_of_their_mean_size": 17.5}, "rev-vdW-DF2 against r²SCAN+rVV10": {"on_each_member's_sign": {"agree": 3, "disagree": 0, "too_close_to_tell": 1}, "on_each_pair's_order": {"agree": 6, "disagree": 0}, "mean_difference": -0.025, "mean_absolute_difference_as_percent_of_the_mean_size": 13.5, "mean_absolute_difference_in_changes_between_members_as_percent_of_their_mean_size": 30.7}, "HSE06 against r²SCAN+rVV10": {"on_each_member's_sign": {"agree": 4, "disagree": 0}, "on_each_pair's_order": {"agree": 6, "disagree": 0}, "mean_difference": 0.0525, "mean_absolute_difference_as_percent_of_the_mean_size": 10.1, "mean_absolute_difference_in_changes_between_members_as_percent_of_their_mean_size": 11.0}}}]}